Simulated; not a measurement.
{"formula": "C8H16CoO12", "space_group": "P-1", "property": "surface energy and band edges", "of": {"face": "(1 1 0)", "terminations": ["half a plane of H4O2, with H at 0.14 Å beneath it as cut", "half a plane of H4O2, with H2O at 0.24 Å beneath it as cut"]}, "method": {"name": "r²SCAN+U+rVV10 (U = 2.3 eV on Co) on a slab", "program": "dft"}, "notes": ["The cut leaves half of one plane on each side, and a face that ends in a whole plane can have very different values.", "The cut breaks 3.7 Co–O (2.04 to 2.15 Å) bonds per nm², besides 6.4 H···O (1.59 to 2.09 Å) hydrogen bonds, for the two new faces together.", "The slab's two sides differ, so its energy and stress are their means, and any pair of numbers is in the order of the terminations.", "With a U, the d or f electrons at a face may have several states, and no other was sought.", "The slab is bare and stoichiometric. A learned potential (PET-OMat) chose its cut.", "The remaining notes are on the crystal's structure and ground state.", "In our tests on oxides, the gap in r²SCAN with a U missed measured ones by 0.5 eV on average, and was about as often too wide as too narrow.", "r²SCAN+U+rVV10 can choose the wrong magnetic order, or give one to a crystal that really has none."], "caution": "Some of these results are doubtful; see the notes after them.", "values": {"mean_surface_energy_J_per_m2": null, "ionisation_energy_eV": null, "electron_affinity_eV": null}, "structure": {"cell": {"a": 6.619, "b": 8.53, "c": 12.213, "alpha": 87.95, "beta": 85.75, "gamma": 71.15}, "sites": [["Co", "2i", 0.0309, 0.4971, 0.2042], ["H", "2i", 0.1199, 0.7322, 0.8885], ["H", "2i", 0.1235, 0.2019, 0.1446], ["H", "2i", 0.1013, 0.3125, 0.9742], ["H", "2i", 0.1305, 0.2136, 0.8625], ["H", "2i", 0.1702, 0.6954, 0.4907], ["H", "2i", 0.1708, 0.9125, 0.7365], ["H", "2i", 0.2533, 0.6119, 0.6915], ["H", "2i", 0.2737, 0.4446, 0.6356], ["H", "2i", 0.2612, 0.3742, 0.4302], ["H", "2i", 0.4235, 0.8529, 0.8648], ["H", "2i", 0.3345, 0.6055, 0.1228], ["H", "2i", 0.3646, 0.8847, 0.162], ["H", "2i", 0.3685, 0.7966, 0.9835], ["H", "2i", 0.4255, 0.4113, 0.1074], ["H", "2i", 0.4307, 0.2555, 0.8826], ["H", "2i", 0.5002, 0.8398, 0.3355], ["C", "2i", 0.002, 0.0847, 0.5951], ["C", "2i", 0.0086, 0.1756, 0.695], ["C", "2i", 0.0955, 0.8284, 0.4956], ["C", "2i", 0.0976, 0.9114, 0.5907], ["C", "2i", 0.3116, 0.1669, 0.305], ["C", "2i", 0.4092, 0.0822, 0.405], ["C", "2i", 0.4086, 0.1727, 0.4996], ["C", "2i", 0.5013, 0.9104, 0.4073], ["O", "2i", 0.0138, 0.2952, 0.1094], ["O", "2i", 0.0625, 0.6693, 0.308], ["O", "2i", 0.0889, 0.09, 0.7789], ["O", "2i", 0.1575, 0.3095, 0.897], ["O", "2i", 0.2183, 0.3229, 0.3107], ["O", "2i", 0.1948, 0.8255, 0.678], ["O", "2i", 0.2536, 0.4984, 0.7067], ["O", "2i", 0.295, 0.5078, 0.1059], ["O", "2i", 0.3232, 0.0867, 0.2181], ["O", "2i", 0.3234, 0.3399, 0.5027], ["O", "2i", 0.3629, 0.7762, 0.9045], ["O", "2i", 0.4117, 0.7845, 0.1178]], "relaxed_in": "r²SCAN+U+rVV10 (U = 2.3 eV on Co)", "starting_structure": "a measured one from the Crystallography Open Database", "slab": {"atoms": 222, "thickness_A": 17.9, "surface_cell": {"a": 8.95, "b": 12.21, "gamma": 91.2}}}, "ground_state": {"method": "r²SCAN+U+rVV10", "program": "dft", "energy_above_hull_meV_per_atom": 83, "magnetic_order": "antiferromagnetic", "kind_of_order_is_decided_in_this_method": false}, "notes_on_the_results": {"notes": ["Those differ slightly, which adds to the error of any difference between the runs, and can by itself fail a check.", "As cut, the slab has an electric field inside, from a polar cut or from charge that passes between its sides, and it wasn't relaxed. Another termination of this face needn't have one. Such a field tilts a slab's levels, and makes its energy depend on its thickness. So its figures are unreliable, and none is given as a value.", "The remaining notes are on the crystal's structure and ground state.", "Its volume ends 7% smaller than in the measured structure from which it began. The calculation leaves out thermal and zero-point expansion.", "The magnetic order is undecided, since the lowest states are too close to rank with confidence."], "on_the_method": {"known_error": "None applies, since it gives no value."}}, "run_times": {"this_property": ["The learned potential PET-OMat, first guess at the structure, which DFT may not use (74 atoms): 44 s on 4 vCPUs (AMD EPYC).", "The learned potential PET-OMat, screening and relaxations of candidate slabs, 10 runs: from 7 s (at most 96 atoms) to 29 min (at most 200 atoms, 9 faces) on 16 vCPUs, summing to 84 min.", "r²SCAN+U+rVV10 relaxation in a fixed cell, 3 runs (spin-polarised): from 94 s (74 atoms, 6 k-points, cell with vacuum, 8 steps) to 2.0 min (148 atoms, 6 k-points, cell with vacuum, 7 steps) on 16 vCPUs (AMD EPYC), summing to 5.6 min.", "r²SCAN+U+rVV10 single point, 18 runs (spin-polarised): from 19 s (74 atoms, 4 k-points, cell with vacuum) to 15 min (74 atoms, 336 k-points) on 16 vCPUs, summing to 98 min.", "r²SCAN+U+rVV10 single point, 5 runs (222 atoms, spin-polarised, cell with vacuum): from 19 min to 69 min (both of those: 28 k-points) on 32 vCPUs, summing to 3.3 h.", "r²SCAN+U+rVV10 single point with band energies, 2 runs (spin-polarised): 31 s (74 atoms, 18 k-points, bands at 1 k-point) and 4.3 min (148 atoms, 12 k-points, bands at 20 k-points, cell with vacuum) on 16 vCPUs (AMD EPYC).", "HSE06 single point with band energies (74 atoms, 18 k-points, bands at 3 k-points, spin-polarised): 2.7 min on 32 vCPUs (Intel Xeon).", "HSE06 single point (74 atoms, 4 k-points, spin-polarised, cell with vacuum): 1.7 min on 16 vCPUs (AMD EPYC).", "r²SCAN+U+rVV10 single point, with its SCF unconverged, 2 runs (222 atoms, spin-polarised, cell with vacuum): 25 min (6 k-points) and 5.0 h (35 k-points) on 32 vCPUs (Intel Xeon).", "r²SCAN+U+rVV10 single point, out of memory (222 atoms, 35 k-points, spin-polarised, cell with vacuum): 64 s on 32 vCPUs (Intel Xeon).", "r²SCAN+U+rVV10 single point, 3 runs (222 atoms, spin-polarised, cell with vacuum): from 79 min (6 k-points) to 3.0 h (35 k-points) on 32 vCPUs, summing to 6.5 h.", "Together these used 540 vCPU-hours.", "These runs were for 8 cuts of its faces together."]}}